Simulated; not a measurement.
{"formula": "TlMnMoF6", "space_group": "P-31c", "property": "relaxed structure and formation energy", "method": {"name": "r²SCAN+U (U = 1.7 eV on Mn and 2.7 eV on Mo)", "program": "our DFT code", "known_error": "On oxides and halides with a U in our tests, it missed measured formation enthalpies by 0.03 eV per atom and volumes by 1% on average. Its competing phases and elements may have used any of our builds. Put on one zero, their energies agreed within 0.13 meV per atom in nine of ten, but about one magnetic run in fifty ended in another state."}, "notes": ["A learned potential took the relaxation's first steps, and DFT finished it. No distortion of lower symmetry was looked for, except any that an order of spins or orbitals brings, so the crystal may be unstable against one.", "The values with spin–orbit coupling rest on a further run, with no atom moved and the spins started along c. All the others leave it out. In our tests on six compounds, our DFT code and VASP differed by 0.01 eV per atom on average in the coupling's effect on the formation energy.", "The hull is built from a list of measured and predicted phases of these elements, in the same method. Most of those were relaxed by a learned potential and then loosely by DFT, which in a few left the potential's cell as it was.", "The energies of the metals with a U, and of O₂, F₂ and Cl₂, each have a shift that is fitted to measured formation enthalpies.", "In our tests on fluorides of Cr and Co, the method favoured the metal's higher valence by about 0.2 eV per metal atom, which bears on the energy above the hull.", "The formation energy is relative to hcp Tl, Mn's fitted energy, Mo's fitted energy and F₂'s fitted energy.", "Our list of phases has no other structure of this formula, so none was compared.", "The gap in r²SCAN+U may be too narrow, but a U on Mo or W can also open a gap in a crystal that is really a metal.", "r²SCAN+U can choose the wrong magnetic order, or give one to a crystal that really has none."], "caution": "Some of these results are doubtful; see the notes after them.", "structure": {"cell": {"a": 5.669, "c": 11.716}, "sites": [["Tl", "2b", 0, 0, 0], ["Mn", "2c", "1/3", "2/3", 0.25], ["Mo", "2d", "2/3", "1/3", 0.25], ["F", "12i", 0.0078, 0.3735, 0.6566]], "relaxed_in": "r²SCAN+U (U = 1.7 eV on Mn and 2.7 eV on Mo)", "before_relaxation": {"source": "a calculated one from the Alexandria database", "space_group": "P-31c", "cell": {"a": 5.766, "c": 11.872}, "sites": [["Tl", "2b", 0, 0, 0], ["Mn", "2c", "1/3", "2/3", 0.25], ["Mo", "2d", "2/3", "1/3", 0.25], ["F", "12i", 0.0065, 0.3741, 0.656]]}}, "values": {"formation_energy_eV_per_atom": -2.645, "energy_above_hull_meV_per_atom": 30, "band_gap_eV": 3.82, "gap_is_direct": false, "least_direct_gap_eV": 3.91, "density_g_per_cm3": 4.78, "volume_Å3_per_atom": 18.11, "magnetic_order": "ferromagnetic", "kind_of_order_is_decided_in_this_method": false, "net_moment_μB_per_formula_unit": 8.0, "formation_energy_with_spin_orbit_eV_per_atom": -2.622, "band_gap_with_spin_orbit_eV": 3.62, "dimensions_of_bonding": 3, "is_polar": false, "nearest_neighbours_Å": {"Mo–F": 2.07, "Mn–F": 2.13, "Tl–F": 2.78}, "neighbours": {"Tl": "6 F at 2.78 Å [TlF₆ octahedron, angles 81 to 99°]", "Mn": "6 F at 2.13 Å [MnF₆ octahedron, angles 77 to 96°]", "Mo": "6 F at 2.07 Å [MoF₆ octahedron, angles 79 to 95°]", "F": "1 Mo at 2.07 Å, 1 Mn at 2.13 Å (Mo–F–Mn 102°) and 1 Tl at 2.78 Å"}, "shortest_distances_of_other_pairs_Å": {"Mn–Mo": 3.27}, "lowest_mixture_of_other_formulas": [{"formula": "TlMnF3", "space_group": "Pm-3m", "share_of_atoms": 0.556, "formation_energy_eV_per_atom": -2.581, "structure_is_from": "the Materials Project"}, {"formula": "MoF3", "space_group": "R-3c", "share_of_atoms": 0.444, "formation_energy_eV_per_atom": -2.795, "structure_is_from": "the Materials Project"}], "energy_above_that_mixture_meV_per_atom": 30}, "notes_on_the_results": {"notes": ["Through its 6 F, Tl shares corners with 6 Mn and 6 Mo. Through its 6 F, Mn shares edges with 3 Mo, and corners with 6 Tl. Through its 6 F, Mo shares edges with 3 Mn, and corners with 6 Tl.", "The magnetic order is undecided, since the lowest states are too close to rank with confidence.", "The gap depends on the order: in r²SCAN+U and on the same k-points, another state, with opposed spins and no net moment, has a gap that is 0.22 eV wider.", "Occupations of the d shells' natural orbitals, out of 1 for each spin, with U = 1.7 eV on Mn and 2.7 eV on Mo: Mn, majority 1.00 × 3, 0.99 × 2 and minority 0.07 × 2, 0.02 × 3; Mo, majority 0.99 × 2, 0.98, 0.23 × 2 and minority 0.20 × 2, 0.09 × 2, 0.08.", "The band gap is indirect, from a point near k = (0.33, 0.33, 0.36) to M. Both edges of the gap belong to the majority spin. The least direct gap within one spin lies at M. Here k is in the reciprocal axes of the conventional cell."]}, "run_times": {"relaxation_and_ground_state": ["The learned potential PET-OMat, first guess at the structure, which DFT may not use (18 atoms): 8 s on 4 vCPUs (Intel Xeon).", "Our DFT code, r²SCAN+U single point, 7 runs (18 atoms, 32 k-points, spin-polarised): from 16 s (light settings) to 27 s on 4 vCPUs (Intel Xeon), summing to 2.5 min.", "Our DFT code, r²SCAN+U single point, 9 runs (spin-polarised, light settings): from 4 s (36 atoms, 16 k-points) to 21 s (72 atoms, 8 k-points) on 16 vCPUs, summing to 1.8 min.", "Our DFT code, r²SCAN+U relaxation, 3 runs (18 atoms, spin-polarised): from 17 s (32 k-points, 6 steps) to 25 s (150 k-points, 2 steps) on 16 vCPUs (Intel Xeon), summing to 62 s.", "Our DFT code, r²SCAN+U single point with band energies, 3 runs (18 atoms, 150 k-points, spin-polarised): from 10 s (bands at 29 k-points) to 22 s (bands at 37 k-points) on 16 vCPUs, summing to 52 s.", "Our DFT code, r²SCAN+U single point with band energies (18 atoms, 32 k-points, bands at 13 k-points, spin-polarised): 28 s on 4 vCPUs (Intel Xeon).", "Our DFT code, r²SCAN+U+SOC single point with band energies, 2 runs (18 atoms, 32 k-points): 13 s (with a search for the band edges over many further k-points) and 29 s (bands at 13 k-points) on 16 vCPUs.", "Together these used 83 vCPU-minutes."]}}